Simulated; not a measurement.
{"material": "amorphous Hf₅₄Si₂₈Al₁₃Zr₅ oxide", "family": "amorphous high-κ oxides", "design": {"base": "Hf", "second": "Zr", "second_percent": 5, "third": "Al", "third_percent": 13, "fourth": "Si", "fourth_percent": 28, "nitrogen": 0}, "nominal_atomic_percent": {"Al": 4.43, "Hf": 18.4, "O": 65.93, "Si": 9.54, "Zr": 1.7}, "method": "The learned potential PET-MAD-S 1.6 cooled 6 melts of about 100 atoms (starting temperature 4300 to 4500 K) at 95 to 99 K/ps, with its pressure corrected to DFT's, to 45% of their starting temperature, and then to 300 K in a few ps. r²SCAN+rVV10 then relaxed each glass's atoms and volume at 0 K. Springs kept the hot anions from pairing. So fast a quench leaves more disorder than a real glass has, and the composition may really crystallise or unmix. VASP then calculated the cells in r²SCAN+rVV10 at one k-point, without spin. A cell counts as relaxed if no force is over 0.15 eV/Å. A learned potential proposes how the ions follow a strain or a field, and directions in which it slides are pinned. That can leave one cell's modulus a fifth too high. The moduli are Voigt's averages, an upper bound. Neighbours are counted within 1.32 times the cation's usual distance to its three nearest anions, and their means are over the cations. The mean bond length averages each kind of bond's median. The formation energy is from the elements' crystals and molecules, whose runs had their own cutoff and k-meshes, with no correction. The electrons' responses are plain r²SCAN's. The spectrum is of independent electrons on a finer mesh, with the empty bands raised by HSE06's shift. Tauc's line is fitted where α is 30,000 to 200,000 per cm, and no gap is given where it ends well below the cells' lowest transitions. The index is at 633 nm, from ε∞ in a finite field, with that spectrum's dispersion.", "check_against_measurements": {"summary": "Against measurements on dense films and bulk glasses of oxides and oxynitrides, this method's mean error, and its root-mean-square error in a change, were: density 1% low and 5% (45 cases); Young's modulus 18% low and 21% (29 cases); index 1% high and 3% (34 cases); dielectric constant κ 3% low and 37% (76 cases); Tauc gap 13% low and 23% (31 cases, and 1 with no value). Over amorphous materials of all sorts, they were 1% high and 2% for 50 bond lengths, and 1% high and 13% for 53 coordination numbers. No formation energy or thermal conductivity was compared.", "properties": {"density": {"bar": "met", "least_change_taken_as_resolved": "12%"}, "Young's modulus": {"bar": "missed, with an error in a change of 21% (23% among films), against a bar of 11% and 64% for predicting no change", "least_change_taken_as_resolved": "26%"}, "refractive index": {"bar": "missed, with an error in a change of 4.1% among films, against a bar of 3.5% and 19% for predicting no change", "least_change_taken_as_resolved": "7%"}, "dielectric constant κ": {"bar": "missed, with an error in a change of 37% (45% among films), against a bar of 15% and 90% for predicting no change", "least_change_taken_as_resolved": "57%"}, "Tauc gap": {"bar": "missed, with an error in a change of 23%, against a bar of 9% and 39% for predicting no change", "least_change_taken_as_resolved": "26%"}, "mean bond length": {"bar": "missed, with an error in a change of 2.7% among films, against a bar of 2% and 22% for predicting no change", "least_change_taken_as_resolved": "4%"}, "mean coordination number": {"bar": "missed, with an error in a change of 13% (15% among films), against a bar of 10% and 69% for predicting no change", "least_change_taken_as_resolved": "17%"}}}, "density_g_per_cm3": {"mean": 6.343, "standard_error": 0.071, "cells": 6}, "youngs_modulus_gpa": {"mean": 111.094, "standard_error": 5.287, "cells": 6}, "refractive_index": {"mean": 1.872, "standard_error": 0.009, "cells": 4}, "static_dielectric_constant": {"mean": 11.73, "standard_error": 0.537, "cells": 4}, "tauc_gap_ev": {"mean": 5.755, "standard_error": 0.015, "cells": 4}, "mean_coordination": {"mean": 5.351, "standard_error": 0.028, "cells": 6}, "mean_bond_length_angstrom": {"mean": 1.969, "standard_error": 0.005, "cells": 6}, "formation_energy_ev_per_atom": {"mean": -3.41, "standard_error": 0.003, "cells": 6}, "reuss_lower_bound_on_youngs_modulus_gpa": 100.002, "neighbours": {"Al": {"O": {"number": 4.346, "median_distance_angstrom": 1.779}}, "Hf": {"O": {"number": 6.234, "median_distance_angstrom": 2.104}}, "O": {"Al": {"number": 0.285, "median_distance_angstrom": 1.779}, "Hf": {"number": 1.743, "median_distance_angstrom": 2.104}, "Si": {"number": 0.589, "median_distance_angstrom": 1.63}, "Zr": {"number": 0.146, "median_distance_angstrom": 2.1}}, "Si": {"O": {"number": 4.034, "median_distance_angstrom": 1.63}}, "Zr": {"O": {"number": 5.8, "median_distance_angstrom": 2.1}}}, "spectrum": {"note": "Near and below the gap it includes the defect states that so fast a quench leaves.", "photon_energy_ev": [4.8, 5.3, 5.8, 6.3, 6.8, 7.3, 7.8, 8.3, 8.8], "epsilon_2": [0.0, 0.003, 0.062, 0.311, 1.067, 2.083, 2.984, 3.516, 3.758]}, "notes_on_the_results": {"remarks": ["HSE06's highest filled and lowest empty levels at Γ, which may be a defect's, lie 5.64, 5.63, 5.39, 5.40 eV apart in the cells. It puts the six levels on each side of the gap 1.16 eV further apart, on average, than r²SCAN does.", "Tauc's line is fitted to the cells' mean r²SCAN spectrum of independent electrons, raised by that much, where α is 30,000 to 200,000 cm⁻¹. α first reaches 10,000 cm⁻¹ at 5.85 eV and 100,000 cm⁻¹ at 6.60 eV.", "The cells' own indices are 1.855, 1.861, 1.896, 1.876, and those cells' mean density is 6.387 g/cm³."]}, "run_times": ["melt and quench on the learned potential PET-MAD-S 1.6 (with VASP's single points, to correct its pressure), 6 runs (97 to 103 atoms): 6,548 to 10,581 s each on 4 vCPUs (AMD EPYC).", "r²SCAN+rVV10 relaxation in VASP, 6 runs (97 to 103 atoms): 304 to 579 s each on 16 vCPUs (AMD EPYC, Intel Xeon).", "r²SCAN response to a field in VASP, 4 runs (97 to 102 atoms): 880 to 1,680 s each on 16 vCPUs (AMD EPYC, Intel Xeon).", "r²SCAN+rVV10 force constants in VASP, 4 runs (97 to 102 atoms): 529 to 699 s each on 16 vCPUs (AMD EPYC).", "r²SCAN+rVV10 elastic constants in VASP, 6 runs (97 to 103 atoms): 734 to 1,731 s each on 16 vCPUs (AMD EPYC, Intel Xeon).", "HSE06 levels in VASP, 4 runs (97 to 102 atoms): 211 to 293 s each on 16 vCPUs (AMD EPYC).", "r²SCAN optical spectrum in VASP, 4 runs (97 to 102 atoms): 480 to 730 s each on 16 vCPUs (AMD EPYC, Intel Xeon)."]}